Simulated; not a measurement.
{"formula": "BiMn(BO3)2", "space_group": "P-1", "property": "altermagnetism and spin splitting", "method": {"name": "r²SCAN+U (U = 1.7 eV on Mn)", "program": "dft", "known_error": "Its classing of a given order agreed with a second analysis for all 137 antiferromagnets in our tests, so it is as sure as the calculated order and structure."}, "notes": ["The values leave out spin–orbit coupling.", "The remaining notes are on the crystal's structure and ground state.", "In our tests on oxides, the gap in r²SCAN with a U missed measured ones by 0.5 eV on average, and was about as often too wide as too narrow.", "r²SCAN+U can choose the wrong magnetic order, or give one to a crystal that really has none.", "With a U, an order of the d orbitals can distort a crystal far more than it really does."], "structure": {"cell": {"a": 4.756, "b": 4.885, "c": 5.881, "alpha": 90.99, "beta": 111.99, "gamma": 117.88}, "sites": [["Bi", "1a", 0, 0, 0], ["Mn", "1g", 0, 0.5, 0.5], ["B", "2i", 0.4861, 0.2521, 0.7189], ["O", "2i", 0.2179, 0.4881, 0.2813], ["O", "2i", 0.22, 0.2963, 0.7231], ["O", "2i", 0.4629, 0.9671, 0.7385]], "relaxed_in": "r²SCAN+U (U = 1.7 eV on Mn)", "starting_structure": "a calculated one from the Alexandria database"}, "values": {"is_altermagnet": false, "largest_spin_moment_within_a_sphere_μB": 3.41}, "ground_state": {"method": "r²SCAN+U", "program": "dft", "energy_above_hull_meV_per_atom": 23, "magnetic_order": "antiferromagnetic"}, "notes_on_the_results": {"notes": ["In the calculated order, spins are parallel out to 4.76 Å, and opposed in all of the Mn–Mn pairs at 4.89 Å and in all at 4.98 Å. The real crystal's pattern can be another.", "It isn't an altermagnet, since a translation takes one spin's atoms to the other's, which makes the two spins' bands the same at every k-point. None of the orders that were searched is one.", "The remaining notes are on the crystal's structure and ground state.", "The crystal's relaxation began in space group R-3 with 10 atoms in the primitive cell, and didn't keep that symmetry."]}}